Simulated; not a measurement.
{"formula": "Sc4Sb3As", "space_group": "Cmmm", "property": "band gap", "method": {"name": "HSE06, without phonons or spin–orbit coupling, but for the values that name the coupling", "program": "dft", "known_error": "In our tests HSE06 closed several narrow gaps, of up to 0.3 eV, and an optical one of 0.75 eV. A zero can also be false where the real crystal has a lower symmetry."}, "structure": {"cell": {"a": 8.206, "b": 11.57, "c": 4.077}, "sites": [["Sc", "4g", 0.2362, 0, 0], ["Sc", "4j", 0, 0.2426, 0.5], ["Sb", "2c", 0.5, 0, 0.5], ["Sb", "4e", 0.25, 0.25, 0], ["As", "2d", 0, 0, 0.5]], "relaxed_in": "r²SCAN", "starting_structure": "a calculated one from the Alexandria database"}, "values": {"band_gap_eV": 0.0, "band_gap_with_spin_orbit_eV": 0.0}, "ground_state": {"method": "r²SCAN", "program": "dft", "energy_above_hull_meV_per_atom": 25, "band_gap_eV": 0.0, "band_gap_with_spin_orbit_eV": 0.0, "magnetic_order": "none"}, "notes_on_the_results": {"notes": ["When HSE06 is made self-consistent with spin–orbit coupling, there is still no gap."]}, "run_times": {"this_property": ["HSE06 single point with band energies (8 atoms, 105 k-points, bands at 4 k-points): 28 s on 16 vCPUs (AMD EPYC).", "r²SCAN+SOC single point with band energies (8 atoms, 128 k-points, with a search for the band edges over many further k-points): 12 s on 16 vCPUs (AMD EPYC).", "HSE06+SOC single point with band energies (8 atoms, 105 k-points, bands at 2 k-points): 1.9 min on 32 vCPUs (AMD EPYC).", "Together these used 71 vCPU-minutes."]}}